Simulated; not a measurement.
{"formula": "K4GdNp3O12", "space_group": "Im-3m", "property": "refractive index and optical absorption", "method": {"name": "r²SCAN by independent particles, moved to HSE06's gap, without excitons, local fields, phonons or spin–orbit coupling", "program": "dft", "known_error": "In our test on PbTe, whose gap spin–orbit coupling nearly closes, this method falsely made it a solar cell of 28% efficiency."}, "notes": ["Spin–orbit coupling, which is left out, splits a partly filled f shell, and may change the gap and this spectrum markedly.", "The onsets share the error of HSE06's gap. We have no test on such magnets, and in our tests on four magnetic dioxides of actinides HSE06 missed the measured gap by 0.3 eV on average.", "The remaining notes are on the crystal's structure and ground state.", "A partly filled 5f shell has several states in r²SCAN, and a calculation can end in one that is up to 0.1 eV per atom above the lowest, with another gap and another ranking of the magnetic orders.", "The ground state's moments on neptunium are the spins alone, without the orbital moments that spin–orbit coupling brings. The real moments on neptunium, and their order, may be quite different, or they may vanish.", "r²SCAN puts the filled 5f levels of neptunium too high and the empty ones too low, so the real gap may be much wider than r²SCAN's, as it was by 1.5 to 2 eV in our tests of three dioxides.", "r²SCAN can choose the wrong magnetic order, or give one to a crystal that really has none."], "caution": "Some of these results are doubtful; see the notes after them.", "structure": {"cell": {"a": 8.565}, "sites": [["K", "8c", 0.25, 0.25, 0.25], ["Gd", "2a", 0, 0, 0], ["Np", "6b", 0, 0.5, 0.5], ["O", "12d", 0.25, 0, 0.5], ["O", "12e", 0.2672, 0, 0]], "relaxed_in": "r²SCAN", "starting_structure": "a guess, made by putting other elements into another crystal's structure, and relaxing or resizing it with learned potentials"}, "values": {"refractive_index_at_long_wavelengths": 2.05, "electronic_permittivity": 4.19, "refractive_index_at_589_nm": 2.13, "abbe_number": 13, "onset_of_direct_absorption_at_1_per_μm_eV": 2.84, "onset_above_band_gap_eV": 0.04, "onset_of_direct_absorption_at_10_per_μm_eV": 3.16, "direct_absorption_at_589_nm_per_μm": 0, "efficiency_of_an_ideal_solar_cell_0.5_μm_thick_by_direct_absorption_percent": 6.4}, "ground_state": {"method": "r²SCAN", "program": "dft", "energy_above_hull_meV_per_atom": null, "magnetic_order": "antiferromagnetic", "kind_of_order_is_decided_in_this_method": false}, "notes_on_the_results": {"notes": ["Spin–orbit coupling may take much of r²SCAN's gap, so this spectrum, which lacks it, may be far from the real one.", "Every transition is moved up by 1.87 eV, which makes the least direct gap 2.82 eV, as in HSE06. The band gap in HSE06 is 2.80 eV, and without phonons nothing is absorbed between the two. The calculated cell, of 40 atoms, is nearly 8 copies of a smaller one, whose bands it folds together, so the least direct gap here may be an indirect gap of that smaller cell. The spectrum's run in the DFT code moved the transitions up by 1.74 eV, and our own script moved them from there to HSE06's direct gap, keeping their dipoles and finding the change in ε₁ by the Kramers–Kronig relation.", "The transition across r²SCAN's least direct gap is weak: its Kane energy 2|p|²/m is 0.04 eV, as a mean over polarisations. That is summed over the 2 transitions within about 0.03 eV of the lowest. The first transition at that point whose mean Kane energy is 1 eV or more lies 2.21 eV higher.", "Some polarisation reaches 1 per μm at 2.82 eV, and at 2.94 eV all of them do, a spread of 0.13 eV.", "Up to 10 eV, the mean ε₂, smoothed by 0.1 eV, has 5 peaks, of which the lowest in energy and the most prominent are 1.5 at 3.3 eV, 3.6 at 5.2 eV, 4.6 at 7.3 eV and 4.3 at 8.5 eV.", "The mean indices, the absorption, its onsets and the efficiency are from n and k averaged over the three principal polarisations, whose permittivities are the eigenvalues of the complex tensor. The electronic permittivity is the mean of those eigenvalues in the static limit, and so needn't be the mean index squared.", "Sunlight (AM1.5G) offers 3.1 mA/cm² above the band gap of 2.80 eV, of which a film 500 nm thick on a mirror, with no reflection at its front, absorbs 2.8. With only the radiative loss of a perfect absorber with that gap, a film's efficiency would be 6.4%. That is as uncertain as the absorption near the edge.", "The shift exceeds the gap that it corrects, so the strength of the absorption near the edge is uncertain. Where that absorption is strong, the index is uncertain too, even at long wavelengths. In a magnet one shift for all transitions is crude, and those within an ion's own shell, which colour many such crystals, are missing. Its magnetic order, with its orbitals, has less symmetry than the given structure, and so adds to any difference between polarisations. Domains, or warmth, would average that part out. With Np, spin–orbit coupling could lower the edge by anything from almost nothing to about 1.2 eV, and no value from this spectrum is corrected for that. If p, d or f levels of Np form a band edge, spin–orbit coupling mixes them, which can brighten a weak or forbidden transition, though not one that parity forbids, and can shrink the spread between polarisations. r²SCAN misplaces the f levels of Gd and Np, so the transitions from or to them are unreliable.", "The order of its spins splits polarisations that the given structure makes alike, so the spread of the onsets is unsure, and the birefringence may owe something to that order.", "The remaining notes are on the crystal's structure and ground state.", "The magnetic order is undecided, since the lowest states are too close to rank with confidence.", "A distortion to a lower symmetry strains the crystal by up to 0.2% and shifts atoms by up to 0.09 Å, which is averaged out in the structure that is given."]}, "run_times": {"this_property": ["HSE06 single point with band energies, 2 runs (40 atoms, 16 k-points, bands at 5 k-points, spin-polarised): 15 to 25 min each on 32 vCPUs (AMD EPYC).", "PBEsol+U single point, 2 runs (40 atoms, 4 k-points, spin-polarised): 96 s to 2.1 min each on 4 vCPUs (Intel Xeon).", "PBEsol+U single point (40 atoms, 4 k-points, spin-polarised): 1.7 min on 16 vCPUs (Intel Xeon).", "PBEsol+U search for the lowest filling of the orbitals (40 atoms, 4 k-points, spin-polarised, light settings): 19 min on 4 vCPUs (Intel Xeon).", "r²SCAN single point with independent-particle optics, 2 runs (40 atoms, 54 k-points, spin-polarised): 4.8 min (1 k-point for the optics, 149 empty bands) and 78 min (225 empty bands, k·p interpolation between the k-points) on 16 vCPUs.", "Together these used 45 vCPU-hours.", "Of these, the runs added for an absorption spectrum (methods run: r²SCAN) used 22 vCPU-hours.", "A calculation may also rest on runs that weren't added for it."]}}